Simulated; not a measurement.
{"formula": "Zr2CN", "space_group": "P4/mmm", "property": "orbital make-up of the electronic states", "method": {"name": "r²SCAN, with Löwdin's projections of the states", "program": "our DFT code", "known_error": "In our tests on 61 crystals, our DFT code and VASP agreed within 0.05 eV on a centre and 1 point on a share nine times in ten, but another choice of orbitals often changes a share by 10 to 60% of itself, and typically moves a centre by 0.1 eV, or by 0.3 for an early metal's d and 0.7 for a metal's p."}, "notes": ["Our DFT code projects the states on free atoms' orbitals, made orthogonal by Löwdin's method, and our own script averages over energy, so counts and shares are approximate.", "A shell's centre is the mean energy of the middle 80% of its filled states, over all its element's atoms, and its marks are the means around their 10% and 90% points. Its count includes its share of the bonds, so a formally empty shell has one too.", "What a shell has below the lowest energy that is counted, as in the 2s bands of N, O and F, is left out, so its count can be short.", "Energies are from the Fermi level, and states are counted down to −12 eV. A shell may have gaps between its marks, so its centre is a mean and needn't be a level. Weight in a distant band can pull a mark far out, and the centre too.", "Densities of states are of both spins, and are converged to about 5%, except beside narrow peaks and in dips. Those at the Fermi level are averaged over about 0.1 eV, so beside a steep edge they take in its tail.", "The rest of the states lies in shells that aren't named, such as most elements' outer s, or in no orbital, as between the atoms. Most metals' empty p shells aren't projected on, so their neighbours' counts and shares take in part of that weight."], "caution": "The crystal's structure or ground state is in some doubt; see the notes after the results.", "values": {"filled_shells": {"Zr 4d": {"electrons_per_atom": 2.6, "centre_eV": -4.03, "lower_mark_eV": -8.0, "upper_mark_eV": -1.3}, "C 2p": {"electrons_per_atom": 3.3, "centre_eV": -3.46, "lower_mark_eV": -5.0, "upper_mark_eV": -1.7}, "N 2p": {"electrons_per_atom": 4.1, "centre_eV": -4.85, "lower_mark_eV": -6.1, "upper_mark_eV": -3.4}}, "states_at_the_fermi_level_per_eV_per_atom": 0.24, "mean_states_per_eV_per_atom_in_ranges_from_the_fermi_level": {"−1.5 to 0 eV": 0.17, "−0.3 to 0 eV": 0.21, "0 to 0.3 eV": 0.26, "0 to 1.5 eV": 0.33}, "shares_at_the_fermi_level_percent": {"Zr 4d": 71, "C 2p": 15, "N 2p": 10, "the rest": 4}, "states_at_the_fermi_level_per_eV_per_atom_of_its_element": {"Zr 4d": 0.33, "C 2p": 0.14, "N 2p": 0.096}}, "structure": {"cell": {"a": 3.289, "c": 4.642}, "sites": [["Zr", "1a", 0, 0, 0], ["Zr", "1d", 0.5, 0.5, 0.5], ["C", "1b", 0, 0, 0.5], ["N", "1c", 0.5, 0.5, 0]], "relaxed_in": "r²SCAN", "starting_structure": "a calculated one from the Open Quantum Materials Database"}, "ground_state": {"method": "r²SCAN", "program": "our DFT code", "energy_above_hull_meV_per_atom": 9, "magnetic_order": "none"}, "notes_on_the_results": {"notes": ["Within 1.5 eV of the Fermi level the density of states, per eV and atom and averaged over about 0.1 eV, is highest (0.43) at the upper end of that range. Within 1.5 eV of the Fermi level it is lowest (0.096) at the lower end of that range.", "The remaining notes are on the crystal's structure and ground state.", "The crystal lies 9 meV per atom above another structure of this formula, one from our own calculations in space group I4_1/amd."]}, "run_times": {"this_property": ["Our DFT code, r²SCAN single point with density of states (4 atoms, 968 k-points, 5,600-point k-mesh for the density of states): 13 s on 4 vCPUs (AMD EPYC)."]}}